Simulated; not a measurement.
{"formula": "Rb2AgCl2F2", "space_group": "I4/mmm", "property": "band gap", "method": {"name": "HSE06, without phonons or spin–orbit coupling", "program": "dft", "known_error": "In our tests HSE06 and r²SCAN disagreed on which magnets are half-metals, as on Co₂MnSi and Co₂FeSi, and we have no test of one spin's gap against measurement."}, "notes": ["HSE06 exaggerates a metal's splitting of the spins, and can make a half-metal of one that really has no such gap, or no moments.", "The calculation keeps the crystal's symmetry, so it could miss a gap that needs orbitals or charges to order, or atoms to pair.", "The remaining notes are on the crystal's structure and ground state.", "Without a U, r²SCAN can turn an insulating oxide or halide with moments into a metal.", "r²SCAN can give a metal moments that are too large, or that the real one lacks, and can choose the wrong order."], "caution": "The crystal's structure or ground state is in some doubt; see the notes after the results.", "structure": {"cell": {"a": 4.596, "c": 15.484}, "sites": [["Rb", "4e", 0, 0, 0.3783], ["Ag", "2a", 0, 0, 0], ["Cl", "4e", 0, 0, 0.16], ["F", "4c", 0, 0.5, 0]], "relaxed_in": "r²SCAN", "starting_structure": "a calculated one from the Alexandria database"}, "values": {"band_gap_eV": 0.0, "gap_of_one_spin_eV": 5.36, "sizes_of_the_largest_moments_within_atomic_spheres_μB": {"Ag": 0.52, "Cl": 0.14}}, "ground_state": {"method": "r²SCAN", "program": "dft", "energy_above_hull_meV_per_atom": 0, "band_gap_eV": 0.0, "magnetic_order": "ferromagnetic", "kind_of_order_is_decided_in_this_method": false}, "notes_on_the_results": {"notes": ["The bands touch, cross or nearly do, so any gap is under 0.05 eV.", "The band edges aren't followed once the gap has closed, so how far the bands overlap or have crossed is unknown.", "It is a half-metal in HSE06: the majority spin has a gap of 5.36 eV, with the Fermi level about 0.6 eV above the gap's lower edge.", "In r²SCAN it is a half-metal too.", "The remaining notes are on the crystal's structure and ground state.", "The magnetic order is undecided, since the lowest states are too close to rank with confidence.", "The Ag ions lie on a symmetry axis and, by a rough count from the net moment, may have their d level partly filled, and no run started from a Jahn–Teller distortion that alternates from ion to ion. So r²SCAN could have missed a gap that needs such a distortion, or an order of the orbitals or charges."]}, "run_times": {"this_property": ["HSE06 single point with band energies, 2 runs (7 atoms, 147 k-points, bands at 3 k-points, spin-polarised): 71 to 75 s each on 16 vCPUs (Intel Xeon).", "PBEsol+U single point, 2 runs (7 atoms, 25 k-points, spin-polarised): 6 to 12 s each on 4 vCPUs (Intel Xeon).", "PBEsol+U search for the lowest filling of the orbitals (7 atoms, 25 k-points, spin-polarised, light settings): 3 s on 4 vCPUs (Intel Xeon).", "Together these used 40 vCPU-minutes."]}}